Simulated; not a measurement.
{"formula": "SbTeI", "space_group": "C2/m", "property": "the band gap as a Kohn–Sham gap plus an explicit derivative discontinuity", "method": {"name": "the GLLB-SC potential, starting from the crystal as relaxed in r²SCAN+rVV10", "program": "GPAW 26.7.0", "run_in": "GLLB-SC", "in_general": "Kuisma and colleagues' potential (2010) models exact exchange, and jumps when an electron is added. It runs self-consistently on the ground state's structure, in any antiferromagnetic order, without spin–orbit coupling. Against measured gaps (Tran and Blaha's list, 2017), at measured cells, ours err by 0.35 eV without bias for 29 common s–p semiconductors. They average 0.8 eV too high for 19 wide-gap insulators, and 0.9 too low for four copper(I) compounds. GPAW gives the levels and the discontinuity, and our own scripts find the band edges. Any check in JDFTx uses pseudopotentials from an atomic solver of our own, since it can't read GPAW's files.", "caveats": ["It is sometimes given in P-1, a subgroup of this structure's C2/m."]}, "values": {"band_gap_in_GLLB-SC_in_eV": 1.25, "excess_of_the_least_direct_gap_over_the_band_gap_in_GLLB-SC_in_eV": 0.44}, "structure": {"cell": {"a": 13.865, "b": 4.25, "c": 9.355, "beta": 129.02}, "sites": [["Sb", "4i", 0.1322, 0, 0.2553], ["Te", "4i", 0.1761, 0, 0.5955], ["I", "4i", 0.4193, 0, 0.1359]], "relaxed_in": "r²SCAN+rVV10", "starting_structure": "a measured one from the Crystallography Open Database"}, "notes_on_the_results": {"notes": ["Band gap in GLLB-SC, by GPAW, on the structure that r²SCAN+rVV10 gave: 1.25 eV, indirect, from a point near k = (0, 0.13, 0) to a point near k = (0.16, 0, 0.43). The least direct gap is 1.69 eV, at the zone-boundary point k = (0, 0, 0.5). Here k is in the reciprocal axes of the conventional cell.", "The Kohn–Sham levels lie 0.85 eV apart, and the derivative discontinuity raises the empty ones by 0.39 eV.", "Band gap in r²SCAN+rVV10 itself, by our DFT code in the ground state: 0.92 eV, indirect, from a point near k = (0, 0.15, 0) to a point near k = (0.27, 0, 0.38)."]}, "run_times": {"this_calculation": ["GPAW, GLLB-SC ground state and band-edge search (6 atoms, 81 k-points): 3.7 min on 16 vCPUs (AMD EPYC)."]}}